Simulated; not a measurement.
{"formula": "MgZr5Ir6", "space_group": "Immm", "property": "Mössbauer parameters", "of": {"nucleus": "193Ir"}, "method": {"name": "r²SCAN", "program": "dft", "known_error": "These runs use's own PAW data, which differ from the ground state's."}, "notes": ["Spin–orbit coupling is left out, which can move the gradients at and beside Ir. In our tests it moved some heavy elements' by next to nothing, and Bi's in Bi₂Se₃ by over half."], "caution": "Some of these results are doubtful; see the notes after them.", "values": {"sites": {"Ir1": {"isomer_shift_mm_per_s": 1.12, "quadrupole_splitting_mm_per_s": -0.28, "Vzz_1e21_V_per_m2": -1.78, "asymmetry": 0.33, "Vzz_axis": "along a"}, "Ir2": {"isomer_shift_mm_per_s": 1.15, "quadrupole_splitting_mm_per_s": 1.08, "Vzz_1e21_V_per_m2": 7.03, "asymmetry": 0.03, "Vzz_axis": "at 52° to its shortest bond (to Zr)"}}, "mean_isomer_shift_mm_per_s": 1.14}, "structure": {"cell": {"a": 4.401, "b": 7.13, "c": 13.203}, "sites": [["Mg", "2a", 0, 0, 0], ["Zr", "2d", 0.5, 0, 0.5], ["Zr", "4i", 0, 0, 0.3372], ["Zr", "4j", 0.5, 0, 0.1634], ["Ir", "4h", 0, 0.2569, 0.5], ["Ir", "8l", 0, 0.2445, 0.1678]], "relaxed_in": "r²SCAN", "starting_structure": "a calculated one from the Alexandria database"}, "ground_state": {"method": "r²SCAN", "program": "dft", "energy_above_hull_meV_per_atom": 72, "magnetic_order": "none"}, "notes_on_the_results": {"notes": ["The parameters are for atoms at rest. Velocities are for the γ ray of 73 keV. The splitting has the sign of eQVzz, for the ground level's tabulated quadrupole moment Q of +751 mb (Stone, IAEA, INDC(NDS)-0833, 2021). A site's number counts its element's sites in the structure's order.", "At Ir1, a coarser mesh of k-points changes the quadrupole splitting by 0.02 mm/s.", "By Löwdin's projections in the DFT code, Ir1's d orbitals hold 8.10 electrons, and dxy + dx²−y² − (dxz + dyz)/2 − dz² is −0.01, with z along the axis of Vzz; Ir2's d orbitals hold 8.06 electrons, and dxy + dx²−y² − (dxz + dyz)/2 − dz² is −0.09, with z along the axis of Vzz. These counts move charge from anions to cations, so they compare only between sites with like neighbours, and to about 0.03 electron. A positive imbalance makes Vzz more positive, but uneven p orbitals, which aren't counted, often outweigh it.", "The isomer shift is against Ir metal, from the density at the nucleus by a straight line that is fitted to the measured shifts of 7 sites. So few sites make the known error itself unsure, and five of them are complex ions, which we calculated in salts of our own choice."]}, "run_times": {"this_property": ["r²SCAN single point with electric field gradients (12 atoms, 960 k-points): 69 s on 4 vCPUs (Intel Xeon).", "r²SCAN single point with electric field gradients on a coarser k-mesh as a check (12 atoms, 480 k-points): 52 s on 4 vCPUs (Intel Xeon).", "r²SCAN single point (12 atoms, 480 k-points): 22 s on 16 vCPUs (Intel Xeon).", "Together these used 14 vCPU-minutes."]}}